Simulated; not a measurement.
{"formula": "LaAg", "space_group": "Pm-3m", "property": "surface energy and work function", "of": {"face": "(1 0 0)", "termination": "half a plane of Ag, with La at 1.91 Å beneath it as cut"}, "method": {"name": "r²SCAN on a slab", "program": "dft", "known_error": "In our r²SCAN tests, work functions were 0.2 eV too low on average and up to 0.7 (37 faces of 16 crystals), and five elements' mean surface energies within 21% of measurement; compounds' are untested."}, "notes": ["The surface stress is rough: in our test on one face of a metal, it went from 0.8 to 1.9 N/m with the mesh and the thickness.", "The cut leaves half of one plane on each side, and a face that ends in a whole plane can have very different values.", "The cut breaks 27.5 La–Ag (3.31 Å) and 6.9 La–La (3.82 Å) bonds per nm², for the two new faces together.", "The slab is bare and stoichiometric. A learned potential (PET-OMat) chose its cut and starting positions, from which r²SCAN relaxed it. A reconstruction may have been missed, and no other thickness was tried.", "The remaining notes are on the crystal's structure and ground state.", "A real form can lie above another if it is made at high pressure or temperature. DFT can also misrank two forms, as r²SCAN puts rutile above anatase, and hcp Co above bcc."], "caution": "The crystal's structure or ground state is in some doubt; see the notes after the results.", "structure": {"cell": {"a": 3.816}, "sites": [["La", "1a", 0, 0, 0], ["Ag", "1b", 0.5, 0.5, 0.5]], "relaxed_in": "r²SCAN", "starting_structure": "a calculated one from the Materials Project", "slab": {"atoms": 16, "thickness_A": 15.3, "surface_cell": {"a": 3.82, "b": 7.63, "gamma": 90.0}}}, "values": {"surface_energy_J_per_m2": 1.02, "work_function_eV": 3.63, "tensile_surface_stress_averaged_over_directions_N_per_m": 0.5, "outer_atoms_move_out_from_slab_middle_A": {"Ag": -0.13}}, "ground_state": {"method": "r²SCAN", "program": "dft", "energy_above_hull_meV_per_atom": 8, "magnetic_order": "none"}, "notes_on_the_results": {"notes": ["Another cut of this face gives 1.04 J/m², as the mean of its two sides.", "The remaining notes are on the crystal's structure and ground state.", "The crystal lies 8 meV per atom above another structure of this formula, one built by analogy with a form of LaAu, in space group Pnma."]}, "run_times": {"this_property": ["The learned potential PET-OMat, first guess at the structure, which DFT may not use (2 atoms): 9 s on 4 vCPUs (AMD EPYC).", "The learned potential PET-OMat, screening and relaxations of candidate slabs, 3 runs (at most 112 atoms): from 15 s (1 face) to 85 s (8 faces) on 16 vCPUs, summing to 2.0 min.", "r²SCAN relaxation in a fixed cell, 4 runs (cell with vacuum): from 11 s (12 atoms, 70 k-points, 3 steps) to 51 s (16 atoms, 50 k-points, 4 steps) on 16 vCPUs (AMD EPYC), summing to 2.2 min.", "r²SCAN relaxation in a fixed cell (8 atoms, 100 k-points, cell with vacuum, 4 steps): 29 s on 4 vCPUs (AMD EPYC).", "r²SCAN single point, 7 runs: from 6 s (2 atoms, 3,825 k-points) to 74 s (4 atoms, 1,980 k-points) on 4 vCPUs, summing to 3.5 min.", "r²SCAN single point, 3 runs (cell with vacuum): from 27 s (14 atoms, 121 k-points) to 73 s (28 atoms, 66 k-points) on 16 vCPUs (AMD EPYC), summing to 2.3 min.", "Together these used 2.0 vCPU-hours.", "These runs were for 5 cuts of its faces together."]}}